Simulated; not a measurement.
{"film": "amorphous InGaZnO₄ of low density (5.53 g/cm³)", "defect": "an oxygen vacancy", "method": "Plane-wave PAW DFT in VASP 6.6.1, with the potentials In_d, Ga_d_GW, Zn, O and H, at 450 eV, in a periodic amorphous cell of about 72 metal atoms, made self-consistent at the one k-point (¼, ¼, ¼). Each run begins with a rough one in PBEsol, which in a charged cell gives a BRMIX warning, as it starts from neutral atoms. Every run is a single point at a structure that r²SCAN relaxed in our DFT code, in a cell that a learned potential had quenched. A defect's structure is a minimum from a search about one site. It needn't be the lowest there, nor its charge the stable one. The cell has one defect for about 100 O, and a uniform background cancels any charge. Its O are matched to the perfect film's by the least movement, which also names any vacant site, and a distance from the defect is from the nearest of that site and its H. The O K edge is the absorption of X-rays by one O's 1s electron, in the dipole approximation, as the mean of three polarisations. The cell is made self-consistent, without spin, with a whole 1s electron or half of one taken from that O and from the cell, in the meta-GGA r²SCAN or LAK. With that density held, the empty levels are found at four special k-points. A line's energy is its level, plus the cost in total energy of the whole hole in the same functional, plus one constant for each method, which puts crystalline ZnO's highest peak at 537.6 eV, the median of seven published spectra, which span 1.1 eV. Lines are Gaussians, 1 eV wide at half height, and there are no vibrations or excitations of a second electron. Everything is for 528 to 548 eV. The edge is where the cross-section first reaches 0.25 Mb, the mean energy is weighted by it, and a peak is a maximum that stands out by 3% of the highest. An initial-state shift is the depth of r²SCAN's 1s level with no hole, less the mean in the perfect cell. For that, the levels of the half of the atoms that lie furthest from the defect are aligned with the perfect cell's. The O is the hydroxyl's, or at a vacancy the one within 4 Å whose level the vacancy changes most, up or down. It's compared with the O at the same site of the perfect film. A film's spectrum would be the mean over all its O. The initial-state shifts aren't corrected for the charged defect's periodic images or background. In, Ga and Zn count as bonded to O within 2.65, 2.35 and 2.5 Å, and to H within 2.45, 2.2 and 2.25, and H to O within 1.3.", "film's_making": "The film is modelled by 8 cubic, periodic and stoichiometric cells of 168 atoms, with no surface and no hydrogen of their own. A learned potential cooled each from a melt, at 10 K/ps from 1,900 to 700 K, in a swollen box that it then released, which left it less dense, with wider voids. r²SCAN relaxed the cells to zero pressure, though a cube keeps a shear stress of about 1 GPa, and aged them: it put a vacancy (neutral, and +2) or a proton at each O, or a hydride beside each metal atom, relaxed, undid that and relaxed again, and kept any form that was over 0.04 eV lower with no O–O or metal–metal bond. A wider search can still find lower ones. A sputtered or ALD film isn't made so, and its structure may differ.", "known_errors": "At three sites in r²SCAN with a whole hole, a 3×3×3 mesh in place of the four k-points changed the cross-section by 1% on average, and moved the edge and peaks by at most 0.1 eV, though a faint peak can come or go. No larger cell was tried, and no second code has repeated a spectrum.", "lab_check": "Six measured peaks of crystalline β-Ga₂O₃, In₂O₃ and Mg(OH)₂ were compared with our nearest ones. On the scale that we had fixed beforehand, from the highest peaks of ZnO and MgO, r²SCAN's with a whole hole were 1.0 eV off on average, or 30% of the peaks' spacing, which misses our bar of 15%. That matched different peaks of MgO, so after seeing the spectra we set the scale here on ZnO alone. On it the miss is 0.5 eV (15%) with a whole hole in either functional, which is no fresh test. Half a hole does as well on the oxides, but gives no separate first peak in the hydroxide. The heights weren't checked, and we found no measured spectrum of a film like these or of a defect.", "series": "O K edges: oxygen vacancies in amorphous InGaZnO₄ of low density (5.53 g/cm³)", "cell": {"name": "cell 2, site 153", "atoms_with_no_defect": "In24 Ga24 Zn24 O96", "side_Å": 12.94, "film's_density_g/cm³": 5.53}, "charge": "+2", "metals_about_the_vacant_site_in_the_perfect_film": "InGa2Zn", "atoms_within_4_Å_of_the_defect_or_described_below,_by_their_numbers_in_this_cell,_xyz_in_Å": "the vacant site: 0.00 0.00 0.00; O 133: 0.47 -1.30 -0.08; Ga 28: 2.01 -0.28 0.47; Ga 31: -1.01 -1.75 0.89; In 22: 0.39 -1.26 -2.15; O 157: -2.46 -1.05 0.10; O 141: -0.52 -0.99 2.48; O 136: 2.42 -0.23 -1.33; Zn 58: -1.67 2.22 0.54; O 151: 2.18 1.24 1.54; O 114: -0.13 3.16 -0.02; O 125: 2.55 -1.65 1.64; O 123: -1.45 1.96 2.45; O 108: -0.62 -0.17 -3.55; Ga 39: -1.30 0.42 3.39; O 89: -1.52 -2.55 -2.34; Ga 34: 1.09 3.38 -1.37; O 90: 0.78 2.43 -2.82; O 128: -3.43 1.72 -0.09; Zn 66: 1.02 -1.48 3.53", "O": "atom 133", "is": "the most changed O within 4 Å", "neighbours_(and_how_many_O_each_metal_has)": "Ga at 1.83 Å (4 O), Ga at 1.92 Å (4 O), In at 2.06 Å (5 O)", "from_the_defect_Å": 1.38, "in_the_perfect_film": "Ga at 1.84 Å (5 O), In at 2.10 Å (5 O), In at 2.15 Å (6 O)", "moved_from_there_Å": 1.33, "initial-state_shift_in_r²SCAN_eV": 0.67, "of_which_the_change_from_the_perfect_film_eV": 0.96, "absorption_in_the_perfect_film": {"cross-section_in_Mb_at_every_0.5_eV_from_528_eV": {"r²SCAN, whole hole": "0.00 0.00 0.00 0.00 0.00 0.02 0.07 0.19 0.44 0.73 0.83 0.77 0.84 0.87 0.71 0.61 0.64 0.68 0.68 0.70 0.71 0.70 0.73 0.70 0.59 0.55 0.52 0.46 0.40 0.40 0.42 0.44 0.39 0.31 0.27 0.30 0.35 0.40 0.43 0.42 0.40", "r²SCAN, half a hole": "0.00 0.00 0.00 0.00 0.02 0.06 0.12 0.25 0.46 0.67 0.75 0.72 0.76 0.83 0.85 0.80 0.78 0.79 0.84 0.86 0.83 0.85 0.86 0.79 0.76 0.74 0.66 0.57 0.53 0.55 0.56 0.52 0.42 0.34 0.32 0.36 0.42 0.46 0.48 0.47 0.44", "LAK, whole hole": "0.00 0.00 0.00 0.00 0.01 0.03 0.08 0.21 0.45 0.70 0.76 0.73 0.82 0.85 0.71 0.62 0.64 0.68 0.67 0.68 0.68 0.69 0.72 0.67 0.56 0.52 0.49 0.44 0.39 0.39 0.41 0.43 0.38 0.31 0.26 0.29 0.35 0.40 0.42 0.41 0.39"}, "peaks_in_eV_(and_Mb)": {"r²SCAN, whole hole": "532.9 (0.83), 534.3 (0.89), 539.1 (0.73), 543.4 (0.44), 547.0 (0.43)", "r²SCAN, half a hole": "532.9 (0.75), 534.8 (0.85), 537.4 (0.86), 538.8 (0.87), 542.9 (0.56), 547.0 (0.48)", "LAK, whole hole": "532.9 (0.76), 534.3 (0.87), 539.0 (0.72), 543.4 (0.43), 547.0 (0.42)"}, "edge_eV": {"r²SCAN, whole hole": 531.64, "r²SCAN, half a hole": 531.5, "LAK, whole hole": 531.61}, "mean_energy_eV": {"r²SCAN, whole hole": 538.59, "r²SCAN, half a hole": 538.81, "LAK, whole hole": 538.58}}, "absorption_with_the_defect": {"cross-section_in_Mb_at_every_0.5_eV_from_528_eV": {"r²SCAN, whole hole": "0.00 0.00 0.00 0.00 0.00 0.00 0.01 0.03 0.13 0.41 0.78 0.99 1.04 0.91 0.75 0.69 0.69 0.80 0.77 0.60 0.57 0.62 0.61 0.56 0.52 0.52 0.51 0.46 0.43 0.42 0.43 0.49 0.53 0.53 0.49 0.45 0.44 0.49 0.51 0.48 0.46", "r²SCAN, half a hole": "0.00 0.00 0.00 0.00 0.00 0.00 0.01 0.06 0.18 0.42 0.70 0.85 0.91 0.92 0.85 0.78 0.86 1.00 0.91 0.74 0.70 0.70 0.70 0.66 0.62 0.64 0.63 0.58 0.52 0.48 0.53 0.61 0.63 0.62 0.57 0.51 0.54 0.58 0.55 0.54 0.52", "LAK, whole hole": "0.00 0.00 0.00 0.00 0.00 0.00 0.01 0.04 0.18 0.51 0.86 1.01 1.01 0.84 0.70 0.64 0.67 0.77 0.71 0.57 0.57 0.60 0.56 0.50 0.49 0.49 0.48 0.44 0.41 0.41 0.42 0.47 0.52 0.52 0.49 0.46 0.44 0.49 0.50 0.47 0.44"}, "peaks_in_eV_(and_Mb)": {"r²SCAN, whole hole": "533.9 (1.04), 536.7 (0.82), 538.6 (0.63), 544.1 (0.53), 546.8 (0.52)", "r²SCAN, half a hole": "534.3 (0.92), 536.6 (1.00), 544.0 (0.63), 546.5 (0.58)", "LAK, whole hole": "533.8 (1.03), 536.6 (0.77), 538.4 (0.60), 544.2 (0.52), 546.8 (0.51)"}, "edge_eV": {"r²SCAN, whole hole": 532.26, "r²SCAN, half a hole": 532.17, "LAK, whole hole": 532.14}, "mean_energy_eV": {"r²SCAN, whole hole": 539.15, "r²SCAN, half a hole": 539.39, "LAK, whole hole": 539.09}}, "change_from_the_perfect_film_eV": {"edge": {"r²SCAN, whole hole": 0.62, "r²SCAN, half a hole": 0.67, "LAK, whole hole": 0.53}, "mean energy": {"r²SCAN, whole hole": 0.56, "r²SCAN, half a hole": 0.59, "LAK, whole hole": 0.51}}, "run_times": ["r²SCAN ground state, with core levels and field gradients, in VASP, 2 runs (167 to 168 atoms): 684 to 1,280 s each on 16 vCPUs (AMD EPYC, Intel Xeon).", "r²SCAN single point with a core hole, and its absorption at that density, in VASP, 2 runs (167 to 168 atoms): 1,764 to 2,465 s each on 16 vCPUs (AMD EPYC, Intel Xeon).", "r²SCAN single point with half a core hole, and its absorption at that density, in VASP, 2 runs (167 to 168 atoms): 2,130 to 2,270 s each on 16 vCPUs (AMD EPYC, Intel Xeon).", "LAK single point with a core hole, and its absorption at that density, in VASP, 2 runs (167 to 168 atoms): 1,690 to 3,238 s each on 16 vCPUs (AMD EPYC).", "LAK ground state, with core levels and field gradients, in VASP, 2 runs (167 to 168 atoms): 743 to 901 s each on 16 vCPUs (AMD EPYC, Intel Xeon)."]}